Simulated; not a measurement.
{"material": "amorphous Si₇₉P₂₁ oxide", "family": "silicate glasses and oxynitrides", "design": {"base": "Si", "second": "P", "second_percent": 21, "third": null, "third_percent": 0, "fourth": null, "fourth_percent": 0, "nitrogen": 0}, "nominal_atomic_percent": {"O": 67.79, "P": 6.76, "Si": 25.44}, "method": "One cell of this glass, which learned potentials quenched from the melt and DFT then relaxed. One cell's values scatter about the glass's. Springs kept the hot anions from pairing. So fast a quench leaves more disorder than a real glass has, and the composition may really crystallise or unmix. VASP then calculated the cells in r²SCAN+rVV10 at one k-point, without spin. A learned potential proposes how the ions follow a strain or a field, and directions in which it slides are pinned. That can leave one cell's modulus a fifth too high. The moduli are Voigt's averages, an upper bound. Neighbours are counted within 1.32 times the cation's usual distance to its three nearest anions, and their means are over the cations. The mean bond length averages each kind of bond's median. The formation energy is from the elements' crystals and molecules, with no correction. The electrons' responses are plain r²SCAN's. The spectrum is of independent electrons on a finer mesh, with the empty bands raised by HSE06's shift. Tauc's line is fitted where α is 30,000 to 200,000 per cm, and no gap is given where it ends well below the cells' lowest transitions. The index is at 633 nm, from ε∞ in a finite field, with that spectrum's dispersion.", "check_against_measurements": {"summary": "Against measurements on dense films and bulk glasses of oxides and oxynitrides, this method's mean error, and its root-mean-square error in a change, were: density 1% low and 5% (45 cases); Young's modulus 18% low and 21% (29 cases); index 1% high and 3% (34 cases); dielectric constant κ 3% low and 37% (76 cases); Tauc gap 13% low and 23% (31 cases, and 1 with no value). Over amorphous materials of all sorts, they were 1% high and 2% for 50 bond lengths, and 1% high and 13% for 53 coordination numbers. No formation energy or thermal conductivity was compared.", "properties": {"density": {"bar": "met", "least_change_taken_as_resolved": "12%"}, "Young's modulus": {"bar": "missed, with an error in a change of 21% (23% among films), against a bar of 11% and 64% for predicting no change", "least_change_taken_as_resolved": "26%"}, "refractive index": {"bar": "missed, with an error in a change of 4.1% among films, against a bar of 3.5% and 19% for predicting no change", "least_change_taken_as_resolved": "7%"}, "dielectric constant κ": {"bar": "missed, with an error in a change of 37% (45% among films), against a bar of 15% and 90% for predicting no change", "least_change_taken_as_resolved": "57%"}, "Tauc gap": {"bar": "missed, with an error in a change of 23%, against a bar of 9% and 39% for predicting no change", "least_change_taken_as_resolved": "26%"}, "mean bond length": {"bar": "missed, with an error in a change of 2.7% among films, against a bar of 2% and 22% for predicting no change", "least_change_taken_as_resolved": "4%"}, "mean coordination number": {"bar": "missed, with an error in a change of 13% (15% among films), against a bar of 10% and 69% for predicting no change", "least_change_taken_as_resolved": "17%"}}}, "atoms_in_the_cell": {"O": 67, "P": 6, "Si": 26}, "density_g_per_cm3": 2.35, "youngs_modulus_gpa": 68.925, "mean_coordination": 4.0, "mean_bond_length_angstrom": 1.606, "formation_energy_ev_per_atom": -2.848, "bulk_modulus_gpa": 36.856, "shear_modulus_gpa": 29.001, "failures": [], "structure_from_the_learned_potential": {"cubic_cell_side_angstrom": 11.206, "positions_angstrom": {"O": [[9.261, 8.12, 10.105], [3.31, 9.025, 0.448], [5.783, 9.314, 7.372], [10.104, 7.744, 1.282], [9.783, 8.709, 7.448], [9.424, 0.105, 7.218], [10.786, 9.99, 5.374], [1.878, 8.271, 8.374], [8.364, 5.136, 1.616], [8.879, 1.888, 8.831], [7.508, 4.197, 3.96], [11.194, 1.081, 2.061], [3.298, 10.316, 7.523], [2.095, 3.357, 0.291], [4.606, 2.007, 9.382], [10.083, 3.3, 1.039], [5.696, 8.705, 1.703], [3.082, 4.064, 4.915], [0.042, 9.005, 2.966], [4.559, 2.076, 4.166], [8.221, 3.842, 10.411], [7.466, 7.301, 7.839], [7.02, 1.746, 4.873], [3.392, 8.602, 2.976], [4.779, 4.566, 8.508], [0.242, 6.121, 8.316], [6.989, 0.508, 7.883], [4.407, 11.184, 10.934], [6.209, 6.272, 11.034], [1.509, 10.895, 3.789], [10.013, 5.641, 10.903], [0.629, 10.446, 7.739], [6.703, 8.866, 9.715], [4.205, 8.909, 5.449], [2.075, 10.488, 9.897], [8.695, 10.666, 9.502], [9.756, 7.188, 3.648], [8.758, 1.062, 1.054], [7.98, 9.585, 0.607], [3.58, 3.852, 2.356], [0.787, 6.566, 2.578], [8.188, 8.083, 5.504], [2.678, 6.058, 9.461], [9.213, 2.217, 3.37], [4.336, 2.188, 0.75], [6.446, 1.344, 11.029], [2.083, 2.069, 3.272], [9.76, 4.312, 8.363], [7.211, 6.707, 3.467], [9.556, 6.171, 6.736], [4.882, 7.196, 8.565], [0.171, 4.425, 6.397], [3.143, 5.883, 6.954], [0.608, 7.453, 10.488], [6.546, 11.127, 2.081], [6.887, 2.44, 2.247], [2.268, 0.143, 1.28], [5.813, 5.101, 2.067], [5.373, 4.97, 6.03], [7.911, 9.161, 3.154], [5.237, 2.523, 6.712], [4.357, 4.569, 0.136], [3.683, 6.544, 4.515], [4.114, 6.7, 1.267], [7.217, 3.844, 7.864], [1.712, 8.477, 4.949], [5.074, 0.093, 5.771]], "P": [[3.423, 3.498, 0.85], [4.919, 1.425, 10.667], [8.372, 0.486, 8.329], [10.893, 7.519, 2.613], [10.615, 5.182, 7.37], [5.229, 5.732, 0.762]], "Si": [[8.445, 3.478, 8.845], [10.478, 10.092, 6.957], [4.145, 8.291, 1.605], [10.294, 7.217, 10.96], [3.31, 2.994, 3.737], [7.014, 9.597, 1.886], [7.269, 5.265, 2.778], [2.002, 9.885, 8.387], [2.93, 10.537, 0.052], [8.755, 7.57, 6.918], [9.163, 4.461, 0.385], [6.172, 8.131, 8.378], [4.58, 10.001, 6.567], [8.268, 7.811, 3.941], [9.861, 1.937, 1.887], [3.825, 5.342, 5.583], [1.478, 0.754, 2.568], [5.685, 3.946, 7.31], [7.669, 2.611, 3.682], [8.151, 9.294, 10.252], [3.233, 8.09, 4.495], [0.734, 9.601, 4.318], [7.165, 1.178, 1.283], [5.484, 1.595, 5.425], [3.901, 5.917, 8.403], [1.369, 6.954, 9.153]]}}, "structure_relaxed_by_dft": {"cubic_cell_side_angstrom": 11.199, "positions_angstrom": {"O": [[9.253, 8.13, 10.104], [3.333, 9.028, 0.427], [5.775, 9.295, 7.375], [10.079, 7.72, 1.295], [9.763, 8.697, 7.446], [9.407, 0.095, 7.214], [10.767, 9.964, 5.36], [1.882, 8.26, 8.372], [8.352, 5.13, 1.609], [8.865, 1.882, 8.811], [7.487, 4.207, 3.962], [11.198, 1.084, 2.059], [3.293, 10.303, 7.504], [2.102, 3.306, 0.312], [4.635, 2.053, 9.385], [10.093, 3.309, 1.036], [5.703, 8.698, 1.703], [3.074, 4.06, 4.919], [0.051, 8.976, 2.955], [4.58, 2.087, 4.17], [8.226, 3.834, 10.4], [7.449, 7.285, 7.861], [7.036, 1.744, 4.876], [3.388, 8.591, 2.961], [4.778, 4.572, 8.503], [0.219, 6.139, 8.313], [6.977, 0.5, 7.872], [4.402, 0.0, 10.893], [6.202, 6.233, 11.003], [1.508, 10.874, 3.778], [10.001, 5.645, 10.884], [0.621, 10.423, 7.725], [6.689, 8.866, 9.73], [4.213, 8.906, 5.431], [2.07, 10.486, 9.88], [8.678, 10.669, 9.495], [9.737, 7.195, 3.663], [8.76, 1.069, 1.06], [7.979, 9.601, 0.617], [3.592, 3.839, 2.36], [0.755, 6.53, 2.587], [8.151, 8.062, 5.515], [2.658, 6.035, 9.464], [9.217, 2.236, 3.366], [4.362, 2.188, 0.755], [6.455, 1.336, 11.02], [2.104, 2.051, 3.276], [9.772, 4.296, 8.338], [7.195, 6.718, 3.441], [9.533, 6.158, 6.742], [4.857, 7.201, 8.597], [0.189, 4.462, 6.381], [3.144, 5.89, 6.952], [0.605, 7.458, 10.493], [6.533, 11.135, 2.086], [6.889, 2.453, 2.245], [2.281, 0.142, 1.272], [5.8, 5.1, 2.055], [5.371, 4.969, 6.026], [7.908, 9.175, 3.168], [5.251, 2.521, 6.715], [4.334, 4.562, 0.141], [3.69, 6.538, 4.508], [4.12, 6.701, 1.241], [7.22, 3.852, 7.858], [1.714, 8.462, 4.948], [5.079, 0.09, 5.765]], "P": [[3.429, 3.478, 0.861], [4.934, 1.439, 10.655], [8.358, 0.484, 8.319], [10.869, 7.494, 2.621], [10.611, 5.19, 7.361], [5.222, 5.719, 0.747]], "Si": [[8.451, 3.477, 8.831], [10.46, 10.076, 6.944], [4.151, 8.289, 1.593], [10.28, 7.221, 10.959], [3.317, 2.989, 3.745], [7.011, 9.605, 1.897], [7.255, 5.268, 2.768], [1.999, 9.876, 8.372], [2.936, 10.538, 0.036], [8.73, 7.555, 6.927], [9.162, 4.462, 0.38], [6.156, 8.122, 8.397], [4.585, 9.99, 6.558], [8.246, 7.815, 3.949], [9.869, 1.948, 1.886], [3.821, 5.341, 5.582], [1.488, 0.747, 2.563], [5.686, 3.947, 7.311], [7.672, 2.621, 3.685], [8.141, 9.303, 10.256], [3.236, 8.083, 4.484], [0.732, 9.581, 4.31], [7.167, 1.187, 1.287], [5.499, 1.591, 5.429], [3.888, 5.916, 8.409], [1.359, 6.949, 9.156]]}}, "run_times": ["melt and quench on the learned potential PET-MAD-S 1.6, 6 runs (96 to 103 atoms): 3,487 to 7,822 s each on 4 vCPUs (AMD EPYC, Intel Xeon).", "r²SCAN+rVV10 relaxation in VASP, 6 runs (96 to 103 atoms): 222 to 400 s each on 16 vCPUs (AMD EPYC, Intel Xeon).", "r²SCAN response to a field in VASP, 4 runs (96 to 103 atoms): 679 to 1,513 s each on 16 vCPUs (AMD EPYC, Intel Xeon).", "r²SCAN+rVV10 force constants in VASP, 4 runs (96 to 103 atoms): 405 to 556 s each on 16 vCPUs (AMD EPYC, Intel Xeon).", "r²SCAN+rVV10 elastic constants in VASP, 6 runs (96 to 103 atoms): 560 to 1,078 s each on 16 vCPUs (AMD EPYC, Intel Xeon).", "HSE06 levels in VASP, 4 runs (96 to 103 atoms): 90 to 153 s each on 16 vCPUs (AMD EPYC).", "r²SCAN optical spectrum in VASP, 4 runs (96 to 103 atoms): 426 to 744 s each on 16 vCPUs (AMD EPYC, Intel Xeon).", "r²SCAN response to a field in VASP (again, by damped steps, as the Born charges had missed their sum rule), 2 runs (99 to 103 atoms): 1,338 to 1,549 s each on 16 vCPUs (AMD EPYC, Intel Xeon)."]}